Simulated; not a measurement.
{"conductor": "Ir (fcc)", "boundary": "Σ5 (210)[001] symmetric tilt boundary", "disorientation_deg": 36.9, "guest": "Ti", "series": ["The resistance that guests add to the Σ5 (210)[001] symmetric tilt boundary of Ir (fcc)", "The resistance that Ti adds to conductors' grain boundaries"], "method": "Landauer transmission at zero bias between two semi-infinite perfect crystals, from plane-wave PAW DFT in our DFT code, in r²SCAN, PBEsol, LAK (the meta-GGA of Lebeda, Aschebrock and Kümmel) and PBEsol+SOC (with spin–orbit coupling), all on one structure. The junction's potential comes from a slab of 55 atoms, with about 15 Å or more of each crystal, k-points that span 38 Å or more, a Gaussian smearing of 0.1 eV and no search for lower electronic states. Each crystal's potential comes from a bulk run of its own. The plane waves fade out smoothly around 570 eV in r²SCAN, 330 eV in PBEsol, 570 eV in LAK and 330 eV in PBEsol+SOC. The conductance per area, G, is averaged over the electrons' energies at 300 K, with the atoms at rest, and is summed over 832 inequivalent k-points in r²SCAN, which the program refined. With G₁ and G₂ the perfect crystals' ballistic conductances, the specific resistance is 1/G − (1/G₁ + 1/G₂)/2, a formula that takes the arriving electrons' directions to be randomised. 1 fΩ m² is 10⁻¹⁵ Ω m². Those sizes and methods are of the cell with 6.05 guests per nm². The clean boundary has the same cutoffs, in its own repeat.", "structure_found_by": "The clean boundary is flat, ordered and at 0 K. 5,099 trials on interatomic potentials, ranked by the learned potential PET-MAD, proposed its forms. r²SCAN relaxed the best in a periodic bicrystal, whose boundaries are about 13 Å apart, and this is the lowest that ended soundly, or the simplest that ties with it. It was then set between two perfect crystals at r²SCAN's lattice, which were held at the offset of that bicrystal's grains, and r²SCAN relaxed the 18 Å between them again, in a slab with about 7 Å or more of each. At 1.21 guests per nm², a learned potential proposed the guest's sites, r²SCAN relaxed 7 of them, and the lowest sound one was taken. Each denser cell starts from that site in a smaller repeat, with no new search, so it needn't be the lowest form at its coverage, and whether it would form wasn't calculated. Every cell was relaxed as a bicrystal with guests at one of its two boundaries, whose grains could part and slide, and then between perfect crystals as the clean one was. The guests are an ordered array, and not a random one. The dilute guest had no moment over 0.1 μB, so no cell has spin.", "tests": "On 15 ordered grain boundaries in 11 conductors, 25 Å of each crystal in the slab changed the resistance by at most 0.5%. Relaxing a region about 10 Å thicker around each of those boundaries changed its resistance by at most 2%. As a second code, SIESTA with TBtrans repeated 200 of our smaller ordered boundaries in PBEsol, on the same structures and by the same formula. Of those, 95 had a guest, and 183 were drawn at random. It gave no result on 2 more. Our DFT code's whole resistance differed from SIESTA's by a median 1.3%, and by at most 20%. In seven null tests, in which the guest was the host's own atom in a shaken supercell, the resistance came within 1.5% of the clean boundary's, and our margin for a real change is twice that. Without the refined run, what the guests add in the main method moved by a median 0.2% of the clean boundary's resistance, and by at most 3%, in 51 cells of 19 cases. A null test at copper's coherent twin was then 3.6% off, so without that run the margin is 7% at a boundary that reflects under a tenth.", "lab_check": "We found no usable measurement of what a known amount of an impurity adds to a boundary's resistance. On elemental metals' clean boundaries this method missed its lab check, as in earlier studies, since real polycrystals resisted up to several times as much.", "the_dilute_site": {"about": "In r²SCAN, PBEsol and RPBE, on r²SCAN's structures, scaled to each method's lattice, at a fixed length and at 0 K. A negative energy favours the boundary over the guest's lowest site in the bulk. In 20 tests, twice the area moved such an energy by about 0.04 eV on average (3 to 6% of the mean size), and by 0.2 eV at most. The lab check above isn't of these energies.", "sort": "in place of Ir", "distance_from_the_boundary's_plane_A": 2.66, "segregation_energy_eV": {"r²SCAN": -0.12, "PBEsol": -0.12, "RPBE": -0.11}}, "by_coverage": [{"guests_per_nm2": 1.21, "guests'_spacing_along_their_rows_and_between_those_A": [8.6, 9.6], "doubts": ["Some of these results are doubtful; see the notes after them."], "results": {"r²SCAN": {"specific_resistance_fOhm_m2": 0.541, "conductance_per_fOhm_m2": 0.9726, "perfect_crystal's_ballistic_conductance_per_fOhm_m2": 2.05, "percent_of_channels_reflected": 52.6, "program's_estimate_of_the_k_sum's_error_in_the_conductance_percent": 0.9}, "PBEsol": {"specific_resistance_fOhm_m2": 0.53, "conductance_per_fOhm_m2": 0.9864, "perfect_crystal's_ballistic_conductance_per_fOhm_m2": 2.07, "percent_of_channels_reflected": 52.3, "program's_estimate_of_the_k_sum's_error_in_the_conductance_percent": 0.7}, "LAK": {"specific_resistance_fOhm_m2": 0.573, "conductance_per_fOhm_m2": 0.9364, "perfect_crystal's_ballistic_conductance_per_fOhm_m2": 2.02, "percent_of_channels_reflected": 53.6, "program's_estimate_of_the_k_sum's_error_in_the_conductance_percent": 0.9}, "PBEsol+SOC": {"specific_resistance_fOhm_m2": 0.579, "conductance_per_fOhm_m2": 0.917, "perfect_crystal's_ballistic_conductance_per_fOhm_m2": 1.96, "percent_of_channels_reflected": 53.1, "program's_estimate_of_the_k_sum's_error_in_the_conductance_percent": 0.9}}, "clean_boundary's_specific_resistance_fOhm_m2": {"r²SCAN": 0.456, "PBEsol": 0.448, "LAK": 0.485, "PBEsol+SOC": 0.496}, "added_resistance_fOhm_m2": {"r²SCAN": 0.085, "PBEsol": 0.082, "LAK": 0.088, "PBEsol+SOC": 0.083}, "added_as_percent_of_the_clean": {"r²SCAN": 19, "PBEsol": 18, "LAK": 18, "PBEsol+SOC": 17}, "agreement": "All 4 methods with a value have it raise the resistance, by 17% to 19%.", "in_r²SCAN": {"guest's_neighbours_within_1.25_times_its_shortest_bonds_A": {"Ir": [2.58, 2.58, 2.68, 2.68, 2.7, 2.75, 2.75, 2.75, 2.76, 2.76, 2.79, 2.85]}, "widening_over_the_clean_boundary_A": 0.0, "grains'_slide_from_the_start_A": 0.04, "largest_change_in_a_distance_under_3.5_A_from_the_start_A": 0.05, "guest's_Bader_charge_e": 1.62}, "notes_on_the_results": {"doubts": ["In r²SCAN and PBEsol and LAK and PBEsol+SOC this cell or the clean one lacks the second, refined self-consistent run, so their difference is less sure."]}}, {"guests_per_nm2": 3.03, "guests'_spacing_along_their_rows_and_between_those_A": [4.7, 7.0], "doubts": ["Some of these results are doubtful; see the notes after them."], "results": {"r²SCAN": {"specific_resistance_fOhm_m2": 0.681, "conductance_per_fOhm_m2": 0.8549, "perfect_crystal's_ballistic_conductance_per_fOhm_m2": 2.05, "percent_of_channels_reflected": 58.3, "program's_estimate_of_the_k_sum's_error_in_the_conductance_percent": 0.9}, "PBEsol": {"specific_resistance_fOhm_m2": 0.666, "conductance_per_fOhm_m2": 0.8688, "perfect_crystal's_ballistic_conductance_per_fOhm_m2": 2.06, "percent_of_channels_reflected": 57.9, "program's_estimate_of_the_k_sum's_error_in_the_conductance_percent": 0.9}, "LAK": {"specific_resistance_fOhm_m2": 0.719, "conductance_per_fOhm_m2": 0.8234, "perfect_crystal's_ballistic_conductance_per_fOhm_m2": 2.02, "percent_of_channels_reflected": 59.2, "program's_estimate_of_the_k_sum's_error_in_the_conductance_percent": 0.8}, "PBEsol+SOC": {"specific_resistance_fOhm_m2": 0.719, "conductance_per_fOhm_m2": 0.813, "perfect_crystal's_ballistic_conductance_per_fOhm_m2": 1.96, "percent_of_channels_reflected": 58.5, "program's_estimate_of_the_k_sum's_error_in_the_conductance_percent": 0.9}}, "clean_boundary's_specific_resistance_fOhm_m2": {"r²SCAN": 0.456, "PBEsol": 0.448, "LAK": 0.485, "PBEsol+SOC": 0.496}, "added_resistance_fOhm_m2": {"r²SCAN": 0.226, "PBEsol": 0.218, "LAK": 0.234, "PBEsol+SOC": 0.223}, "added_as_percent_of_the_clean": {"r²SCAN": 50, "PBEsol": 49, "LAK": 48, "PBEsol+SOC": 45}, "agreement": "All 4 methods with a value have it raise the resistance, by 45% to 50%.", "in_r²SCAN": {"guest's_neighbours_within_1.25_times_its_shortest_bonds_A": {"Ir": [2.57, 2.58, 2.66, 2.7, 2.7, 2.74, 2.75, 2.76, 2.76, 2.78, 2.79, 2.84]}, "widening_over_the_clean_boundary_A": -0.01, "grains'_slide_from_the_start_A": 0.03, "largest_change_in_a_distance_under_3.5_A_from_the_start_A": 0.05, "guest's_Bader_charge_e": 1.61}, "notes_on_the_results": {"doubts": ["In r²SCAN and PBEsol and LAK and PBEsol+SOC this cell or the clean one lacks the second, refined self-consistent run, so their difference is less sure."]}}, {"guests_per_nm2": 6.05, "guests'_spacing_along_their_rows_and_between_those_A": [3.8, 4.3], "doubts": ["Some of these results are doubtful; see the notes after them."], "results": {"r²SCAN": {"specific_resistance_fOhm_m2": 1.15, "conductance_per_fOhm_m2": 0.6089, "perfect_crystal's_ballistic_conductance_per_fOhm_m2": 2.05, "percent_of_channels_reflected": 70.3, "program's_estimate_of_the_k_sum's_error_in_the_conductance_percent": 0.9}, "PBEsol": {"specific_resistance_fOhm_m2": 1.11, "conductance_per_fOhm_m2": 0.6289, "perfect_crystal's_ballistic_conductance_per_fOhm_m2": 2.07, "percent_of_channels_reflected": 69.6, "program's_estimate_of_the_k_sum's_error_in_the_conductance_percent": 0.8}, "LAK": {"specific_resistance_fOhm_m2": 1.25, "conductance_per_fOhm_m2": 0.5719, "perfect_crystal's_ballistic_conductance_per_fOhm_m2": 2.02, "percent_of_channels_reflected": 71.7, "program's_estimate_of_the_k_sum's_error_in_the_conductance_percent": 0.8}, "PBEsol+SOC": {"specific_resistance_fOhm_m2": 1.18, "conductance_per_fOhm_m2": 0.5899, "perfect_crystal's_ballistic_conductance_per_fOhm_m2": 1.96, "percent_of_channels_reflected": 69.8, "program's_estimate_of_the_k_sum's_error_in_the_conductance_percent": 0.9}}, "clean_boundary's_specific_resistance_fOhm_m2": {"r²SCAN": 0.456, "PBEsol": 0.448, "LAK": 0.485, "PBEsol+SOC": 0.496}, "added_resistance_fOhm_m2": {"r²SCAN": 0.699, "PBEsol": 0.658, "LAK": 0.769, "PBEsol+SOC": 0.688}, "added_as_percent_of_the_clean": {"r²SCAN": 153, "PBEsol": 147, "LAK": 159, "PBEsol+SOC": 139}, "agreement": "All 4 methods with a value have it raise the resistance, by 139% to 159%.", "in_r²SCAN": {"guest's_neighbours_within_1.25_times_its_shortest_bonds_A": {"Ir": [2.56, 2.56, 2.68, 2.68, 2.7, 2.76, 2.76, 2.76, 2.77, 2.8, 2.8, 2.85]}, "widening_over_the_clean_boundary_A": -0.02, "grains'_slide_from_the_start_A": 0.01, "largest_change_in_a_distance_under_3.5_A_from_the_start_A": 0.07, "guest's_Bader_charge_e": 1.61}, "notes_on_the_results": {"doubts": ["In r²SCAN and PBEsol and LAK and PBEsol+SOC this cell or the clean one lacks the second, refined self-consistent run, so their difference is less sure.", "In the transmission's longer slab r²SCAN leaves a force of 0.10 eV/Å on a relaxed atom."]}}], "the_boundary": {"about": "In r²SCAN, for the clean boundary in the periodic bicrystal. A bond joins atoms within 3.28 Å. An atom is disturbed if its neighbours lie, as a root mean square, over a tenth of the shortest bond from their places in either grain.", "lattice_constants_A": [3.845, 3.845, 3.845], "energy_J_m2": 1.634, "excess_volume_A3_per_A2": 0.4, "repeat's_area_A2": 16.5, "the_boundary's_plane_is": "a mirror", "disturbed_atoms_per_nm2": 30.3, "net_bonds_missing_per_nm2": 18.2, "shortest_distances_A": {"bicrystal": {"Ir–Ir": 2.41}, "bulk": {"Ir–Ir": 2.72}}}, "structure_at_6.05_guests_per_nm2": {"guest's_place_among_the_atoms_between_counted_from_0": 13, "repeat_in_the_plane_A": [[3.845, 0.0, 0.0], [1.9225, 4.2988, 0.0]], "lower_crystal": {"fills_the_heights_below_A": 4.038, "vectors_A": [[-3.845, 0.0, 0.0], [-1.9225, -4.2988, 0.0], [-1.9225, -1.7195, 0.8598]], "atoms_A": [["Ir", 3.844, 1.23, 7.047]]}, "atoms_between_A": [["Ir", 3.844, 2.096, 4.453], ["Ir", 1.921, 0.367, 5.329], ["Ir", 1.921, 2.945, 6.197], ["Ir", 3.844, 1.233, 7.01], ["Ir", 3.844, 3.804, 7.911], ["Ir", 1.921, 2.087, 8.779], ["Ir", 3.844, 0.394, 9.579], ["Ir", 3.844, 2.937, 10.5], ["Ir", 1.922, 1.215, 11.394], ["Ir", 1.921, 3.771, 12.049], ["Ir", 3.844, 2.016, 13.23], ["Ir", 1.922, 3.734, 14.471], ["Ir", 1.922, 1.221, 15.105], ["Ti", 3.844, 2.889, 15.939], ["Ir", 3.844, 0.374, 16.909], ["Ir", 1.922, 2.046, 17.73], ["Ir", 3.845, 3.762, 18.563], ["Ir", 3.845, 1.186, 19.486], ["Ir", 1.922, 2.911, 20.307], ["Ir", 1.922, 0.344, 21.169], ["Ir", 3.845, 2.069, 22.048]], "upper_crystal": {"fills_the_heights_above_A": 22.465, "vectors_A": [[3.845, 0.0, 0.0], [1.9225, 4.2988, 0.0], [1.9225, 1.7195, 0.8598]], "atoms_A": [["Ir", 1.922, 2.918, 20.316]]}}, "run_times": ["r²SCAN relaxation between two leads, in our DFT code, 2 runs (37 atoms): 56 to 84 s each on 16 vCPUs (AMD EPYC).", "r²SCAN relaxation of a bicrystal and its third vector, in our DFT code (150 atoms): 815 s on 32 vCPUs (Intel Xeon).", "r²SCAN relaxation of a bicrystal and its third vector, in our DFT code (150 atoms): 14 s on one H100.", "r²SCAN relaxation between two leads, in our DFT code (185 atoms): 52 s on one H100.", "r²SCAN transmission in our DFT code, 2 runs (110 to 275 atoms): 103 to 554 s each on one H100.", "PBEsol transmission in our DFT code, 2 runs (110 to 275 atoms): 81 to 367 s each on one H100.", "LAK transmission in our DFT code, in which at least one calculation stopped for want of memory: 430 s on 32 vCPUs (AMD EPYC).", "LAK transmission in our DFT code (275 atoms): 8,796 s on 32 vCPUs (AMD EPYC).", "PBEsol+SOC transmission in our DFT code, 2 runs (110 to 275 atoms): 446 to 3,118 s each on one H100.", "r²SCAN transmission in our DFT code, 2 runs (55 atoms): 413 to 776 s each on 16 vCPUs (AMD EPYC).", "PBEsol transmission in our DFT code, 2 runs (55 atoms): 478 to 1,202 s each on 16 vCPUs (AMD EPYC, Intel Xeon).", "LAK transmission in our DFT code, 2 runs (55 atoms): 448 to 2,342 s each on 16 vCPUs (AMD EPYC, Intel Xeon).", "PBEsol+SOC transmission in our DFT code, 2 runs (55 atoms): 3,307 to 3,460 s each on 32 vCPUs (AMD EPYC, Intel Xeon).", "r²SCAN relaxation of a bicrystal and its third vector, in our DFT code, 4 runs (30 to 60 atoms): 53 to 124 s each on 16 vCPUs (AMD EPYC).", "r²SCAN relaxation between two leads, in our DFT code (74 atoms): 175 s on 32 vCPUs (Intel Xeon).", "LAK transmission in our DFT code (110 atoms): 111 s on one H100."]}